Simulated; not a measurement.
{"formula": "Cs4KH3F2", "space_group": "Immm", "property": "relaxed structure and formation energy", "method": {"name": "r²SCAN+rVV10", "program": "dft"}, "notes": ["A learned potential took the relaxation's first steps, and DFT finished it. No distortion of lower symmetry was looked for, except any that an order of spins or orbitals brings, so the crystal may be unstable against one.", "The hull is built from a list of measured and predicted phases of these elements, in the same method. Most of those were relaxed by a learned potential and then loosely by DFT, which in a few left the potential's cell as it was.", "The formation energy leaves out zero-point energy, which matters with so much hydrogen.", "A label such as Cs1 counts that element's sites, in the structure's order.", "The formation energy is relative to bcc Cs, bcc K, H₂ molecules and F₂ molecules.", "Our list of phases has no other structure of this formula, so none was compared.", "The gap in r²SCAN+rVV10 is typically 20 to 30% too narrow, by our tests."], "values": {"formation_energy_eV_per_atom": -1.326, "energy_above_hull_meV_per_atom": 31, "cohesive_energy_eV_per_atom": 2.61, "band_gap_eV": 3.15, "gap_is_direct": false, "least_direct_gap_eV": 3.19, "density_g_per_cm3": 3.82, "volume_Å3_per_atom": 26.62, "magnetic_order": "none", "dimensions_of_bonding": 3, "is_polar": false, "nearest_neighbours_Å": {"K–F": 2.75, "Cs–H": 2.98}, "neighbours": {"Cs1": "4 H (2 at 3.01 and 2 at 3.09 Å) and 2 F at 3.04 Å (F–Cs–F 87°) [CsH₄F₂ octahedron, angles 84 to 96°]", "Cs2": "4 H (2 at 2.98 and 2 at 3.10 Å) and 2 F at 3.00 Å (F–Cs–F 167°) [CsH₄F₂ octahedron, angles 85 to 95°]", "K": "4 F at 2.75 Å and 2 H at 2.98 Å [KF₄H₂ octahedron, uneven bonds, angles 81 to 99°]", "H1": "4 Cs at 2.98 Å and 2 K at 2.98 Å", "H2": "6 Cs (2 at 3.01, 2 at 3.09 and 2 at 3.10 Å)", "F": "2 K at 2.75 Å and 4 Cs (2 at 3.00 and 2 at 3.04 Å)"}, "shortest_distances_of_other_pairs_Å": {"Cs–K": 3.99}, "lowest_mixture_of_other_formulas": [{"formula": "CsH", "space_group": "Pm-3m", "share_of_atoms": 0.6, "formation_energy_eV_per_atom": -0.3, "structure_is_from": "the Materials Project"}, {"formula": "CsF", "space_group": "Fm-3m", "share_of_atoms": 0.2, "formation_energy_eV_per_atom": -2.919, "structure_is_from": "the Materials Project"}, {"formula": "KF", "space_group": "Fm-3m", "share_of_atoms": 0.2, "formation_energy_eV_per_atom": -2.967, "structure_is_from": "the Materials Project"}], "energy_above_that_mixture_meV_per_atom": 31}, "structure": {"cell": {"a": 4.181, "b": 5.964, "c": 21.352}, "sites": [["Cs", "4i", 0, 0, 0.1869], ["Cs", "4i", 0, 0, 0.4007], ["K", "2a", 0, 0, 0], ["H", "2d", 0.5, 0, 0.5], ["H", "4j", 0.5, 0, 0.2935], ["F", "4j", 0.5, 0, 0.0838]], "relaxed_in": "r²SCAN+rVV10", "before_relaxation": {"source": "a calculated one, made by putting other elements into a structure from the Materials Project or the Crystallography Open Database and relaxing it with the learned potential PET-OMat", "space_group": "Immm", "cell": {"a": 4.321, "b": 6.127, "c": 21.785}, "sites": [["Cs", "4i", 0, 0, 0.1908], ["Cs", "4i", 0, 0, 0.4017], ["K", "2a", 0, 0, 0], ["H", "2d", 0.5, 0, 0.5], ["H", "4j", 0.5, 0, 0.2956], ["F", "4j", 0.5, 0, 0.0869]]}}, "notes_on_the_results": {"notes": ["The CsH in the mixture lies 7 meV per atom below a measured form, which is in space group Fm-3m (COD 9008622).", "No moments survive from a start with parallel spins.", "The band gap is indirect, from the zone-boundary point k = (0.5, 0.5, 0.5) to a point near k = (0, 0.4, 0). The least direct gap lies at the zone-boundary point k = (0.5, 0.5, 0). Here k is in the reciprocal axes of the conventional cell."], "on_the_method": {"known_error": "On compounds with a large volume per atom in our tests, it missed measured formation enthalpies by 0.06 eV per atom and volumes by 1.7% on average. Its competing phases and elements may have used any of our builds. Put on one zero, their energies agreed within 0.13 meV per atom in nine of ten, but about one magnetic run in fifty ended in another state."}}, "run_times": {"relaxation_and_ground_state": ["The learned potential PET-MAD, first guess at the structure, which DFT may not use (10 atoms): 9 s on 4 vCPUs (AMD EPYC).", "r²SCAN+rVV10 single point, 2 runs (10 atoms): 11 s (36 k-points, spin-polarised) and 22 s (200 k-points) on 4 vCPUs (Intel Xeon).", "r²SCAN+rVV10 relaxation (10 atoms, 36 k-points, 5 steps): 11 s on 4 vCPUs (Intel Xeon).", "r²SCAN+rVV10 single point with band energies (10 atoms, 40 k-points, bands at 62 k-points): 5 s on 16 vCPUs (Intel Xeon).", "r²SCAN+rVV10 single point with band energies, 2 runs (10 atoms, 40 k-points): 9 s (bands at 17 k-points) and 13 s (bands at 43 k-points) on 4 vCPUs (Intel Xeon).", "Together these used 6.3 vCPU-minutes."]}}